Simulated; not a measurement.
{"formula": "SrRh2Sn", "space_group": "P6_3/mmc", "property": "orbital make-up of the electronic states", "method": {"name": "r²SCAN, with Löwdin's projections of the states", "program": "our DFT code", "known_error": "In our tests on 61 crystals, our DFT code and VASP agreed within 0.05 eV on a centre and 1 point on a share nine times in ten, but another choice of orbitals often changes a share by 10 to 60% of itself, and typically moves a centre by 0.1 eV, or by 0.3 for an early metal's d and 0.7 for a metal's p."}, "notes": ["Our DFT code projects the states on free atoms' orbitals, made orthogonal by Löwdin's method, and our own script averages over energy, so counts and shares are approximate.", "A shell's centre is the mean energy of the middle 80% of its filled states, over all its element's atoms, and its marks are the means around their 10% and 90% points. Its count includes its share of the bonds, so a formally empty shell has one too.", "Energies are from the Fermi level, and states are counted down to −12 eV, or −17 for Sn 5s and Sn 5p. A shell may have gaps between its marks, so its centre is a mean and needn't be a level. Weight in a distant band can pull a mark far out, and the centre too.", "Densities of states are of both spins, and are converged to about 5%, except beside narrow peaks and in dips. Those at the Fermi level are averaged over about 0.1 eV, so beside a steep edge they take in its tail.", "The rest of the states lies in shells that aren't named, such as most elements' outer s, or in no orbital, as between the atoms. Most metals' empty p shells aren't projected on, so their neighbours' counts and shares take in part of that weight.", "The empty d shell of Sr is projected on for the shares, and not for the counts.", "The d shell of Sr is wide enough to take in part of the neighbours' states, so its weight at the Fermi level can be too high.", "These states are calculated without spin–orbit coupling, which would split Sn 5p."], "values": {"filled_shells": {"Rh 4d": {"electrons_per_atom": 8.7, "centre_eV": -1.76, "lower_mark_eV": -3.6, "upper_mark_eV": -0.4}, "Sn 5s": {"electrons_per_atom": 1.4, "centre_eV": -7.9, "lower_mark_eV": -8.6, "upper_mark_eV": -4.1}, "Sn 5p": {"electrons_per_atom": 2.8, "centre_eV": -3.0, "lower_mark_eV": -4.4, "upper_mark_eV": -0.6}}, "states_at_the_fermi_level_per_eV_per_atom": 0.34, "mean_states_per_eV_per_atom_in_ranges_from_the_fermi_level": {"−1.5 to 0 eV": 1.47, "−0.3 to 0 eV": 0.48, "0 to 0.3 eV": 0.37, "0 to 1.5 eV": 0.47}, "shares_at_the_fermi_level_percent": {"Rh 4d": 53, "Sn 5p": 27, "Sr 4d": 9, "Sn 5s": 2, "the rest": 9}, "states_at_the_fermi_level_per_eV_per_atom_of_its_element": {"Sr 4d": 0.12, "Rh 4d": 0.36, "Sn 5s": 0.033, "Sn 5p": 0.37}}, "structure": {"cell": {"a": 4.501, "c": 10.441}, "sites": [["Sr", "2c", "1/3", "2/3", 0.25], ["Rh", "4f", "1/3", "2/3", 0.5492], ["Sn", "2a", 0, 0, 0]], "relaxed_in": "r²SCAN", "starting_structure": "a calculated one from the Alexandria database"}, "ground_state": {"method": "r²SCAN", "program": "our DFT code", "energy_above_hull_meV_per_atom": 70, "magnetic_order": "none"}, "notes_on_the_results": {"notes": ["Within 1.5 eV of the Fermi level the density of states, per eV and atom and averaged over about 0.1 eV, is highest (3.21) at −0.45 eV. It stays above half of that from −0.68 to −0.33 eV. Within 1.5 eV of the Fermi level it is lowest (0.34) at the Fermi level."]}, "run_times": {"this_property": ["Our DFT code, r²SCAN single point with density of states, 2 runs (8 atoms, 324 k-points, 2,023-point k-mesh for the density of states): 38 to 39 s each on 4 vCPUs (AMD EPYC).", "Of these, the runs added for the analysis of the shells (methods run: r²SCAN) used 2.5 vCPU-minutes.", "Of these, the runs added for the analysis of the Fermi level (methods run: r²SCAN) used 2.6 vCPU-minutes.", "A calculation may also rest on runs that weren't added for it."]}}